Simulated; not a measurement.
{"formula": "Ca2Mg3Au2", "space_group": "C2/m", "property": "relaxed structure and formation energy", "method": {"name": "r²SCAN", "program": "our DFT code", "known_error": "On alloys and other crystals with few anions or none in our tests, it missed measured formation enthalpies by 0.05 eV per atom and volumes by 1.5% on average. Its competing phases and elements may have used any of our builds. Put on one zero, their energies agreed within 0.13 meV per atom in nine of ten, but about one magnetic run in fifty ended in another state."}, "notes": ["A learned potential took the relaxation's first steps, and DFT finished it. No distortion of lower symmetry was looked for, except any that an order of spins or orbitals brings, so the crystal may be unstable against one.", "The values with spin–orbit coupling rest on a further run, with no atom moved. All the others leave it out. In our tests on six compounds, our DFT code and VASP differed by 0.01 eV per atom on average in the coupling's effect on the formation energy.", "The hull is built from a list of measured and predicted phases of these elements, in the same method. Most of those were relaxed by a learned potential and then loosely by DFT, which in a few left the potential's cell as it was.", "In our tests the cohesive energies of 22 transition metals missed by 0.4 eV per atom on average, and a compound carries its elements' errors in proportion.", "The states at the Fermi level are averaged over about 0.1 eV.", "A label such as Mg1 counts that element's sites, in the structure's order.", "The formation energy is relative to fcc Ca, hcp Mg and fcc Au.", "Our list of phases has no other structure of this formula, so none was compared."], "structure": {"cell": {"a": 10.799, "b": 4.368, "c": 7.709, "beta": 113.72}, "sites": [["Ca", "4i", 0.3576, 0, 0.2109], ["Mg", "2a", 0, 0, 0], ["Mg", "4i", 0.1371, 0, 0.4385], ["Au", "4i", 0.3525, 0, 0.7901]], "relaxed_in": "r²SCAN", "before_relaxation": {"source": "a calculated one from the Alexandria database", "space_group": "C2/m", "cell": {"a": 10.713, "b": 4.455, "c": 7.706, "beta": 113.23}, "sites": [["Ca", "4i", 0.3577, 0, 0.2115], ["Mg", "2a", 0, 0, 0], ["Mg", "4i", 0.1344, 0, 0.4378], ["Au", "4i", 0.3515, 0, 0.7895]]}}, "values": {"formation_energy_eV_per_atom": -0.578, "energy_above_hull_meV_per_atom": 15, "cohesive_energy_eV_per_atom": 2.88, "band_gap_eV": 0.0, "states_at_fermi_level_per_eV_per_atom": 0.43, "unenhanced_sommerfeld_coefficient_mJ_per_K2_per_mol_of_atoms": 1.02, "density_g_per_cm3": 5.46, "volume_Å3_per_atom": 23.78, "magnetic_order": "none", "formation_energy_with_spin_orbit_eV_per_atom": -0.593, "band_gap_with_spin_orbit_eV": 0.0, "states_at_fermi_level_with_spin_orbit_per_eV_per_atom": 0.45, "dimensions_of_bonding": 3, "is_polar": false, "nearest_neighbours_Å": {"Mg–Au": 2.77, "Ca–Au": 3.13}, "neighbours": {"Ca": "4 Au (1 at 3.13, 2 at 3.15 and 1 at 3.22 Å), 8 Mg at 3.43 to 3.56 Å and 2 Ca at 3.83 Å", "Mg1": "4 Au at 2.80 Å, 2 Mg at 3.10 Å and 6 Ca (4 at 3.43 and 2 at 3.54 Å)", "Mg2": "3 Au (1 at 2.77 and 2 at 2.84 Å), 4 Mg (1 at 3.10, 2 at 3.12 and 1 at 3.45 Å) and 5 Ca (2 at 3.46, 1 at 3.48 and 2 at 3.56 Å) [distorted cuboctahedron]", "Au": "5 Mg (1 at 2.77, 2 at 2.80 and 2 at 2.84 Å) and 4 Ca (1 at 3.13, 2 at 3.15 and 1 at 3.22 Å)"}, "shortest_distances_of_other_pairs_Å": {"Au–Au": 3.51}, "lowest_mixture_of_other_formulas": [{"formula": "CaMg2Au", "space_group": "Cmcm", "share_of_atoms": 0.571, "formation_energy_eV_per_atom": -0.523, "structure_is_from": "OQMD"}, {"formula": "CaMgAu", "space_group": "Pnma", "share_of_atoms": 0.429, "formation_energy_eV_per_atom": -0.685, "structure_is_from": "OQMD"}], "energy_above_that_mixture_meV_per_atom": 15}, "notes_on_the_results": {"notes": ["The relaxed crystal is itself among the listed phases, one from Alexandria.", "No moments survive from a start with parallel spins."]}, "run_times": {"relaxation_and_ground_state": ["The learned potential PET-MAD, first guess at the structure, which DFT may not use (7 atoms): 15 s on 4 vCPUs (AMD EPYC).", "Our DFT code, r²SCAN single point, 4 runs (7 atoms): from 9 s (192 k-points, light settings) to 27 s (192 k-points, spin-polarised, light settings) on 4 vCPUs (AMD EPYC), summing to 70 s.", "Our DFT code, r²SCAN relaxation, 2 runs (7 atoms): 9 s (240 k-points, 5 steps) and 15 s (525 k-points, 4 steps) on 16 vCPUs (AMD EPYC).", "Our DFT code, r²SCAN single point with band energies (7 atoms, 288 k-points, bands at 386 k-points): 10 s on 16 vCPUs (AMD EPYC).", "Our DFT code, r²SCAN single point with density of states (7 atoms, 108 k-points, 864-point k-mesh for the density of states): 6 s on 16 vCPUs (AMD EPYC).", "Our DFT code, r²SCAN+SOC single point with density of states (7 atoms, 108 k-points, 864-point k-mesh for the density of states): 25 s on 16 vCPUs (AMD EPYC).", "Together these used 23 vCPU-minutes."]}}